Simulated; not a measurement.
{"formula": "HgSn2Bi2", "space_group": "I4/mmm", "property": "core-level shift in X-ray photoemission", "of": {"line": "Bi 4f", "reference": "bismuth, in space group 166"}, "method": {"name": "r²SCAN without spin–orbit coupling, with a core electron lifted to the Fermi level on one atom in a supercell of 45 atoms, and the valence electrons relaxed (ΔSCF). Our own script subtracts the reference crystal's result", "program": "VASP 6.6.1", "known_error": "In our tests on 43 lines of metals it missed the measured shifts by 0.3 eV on average, and Pd's and Pt's in intermetallics were about 0.6 too high."}, "notes": ["A positive shift is a higher binding energy than the reference's. The initial-state part is from the level's depth in the ground state, and the screening part is positive where the hole is screened less well than in the reference. Satellites, vibrations and surfaces are left out.", "The level's depth is from the crystal's own cell, and the screening part from two runs of the supercell with the same settings, with the hole and without. There the hole's atom is a species of its own, and the others may have softer PAW files.", "The reference was calculated at its measured structure."], "caution": "Some of these results are doubtful; see the notes after them.", "structure": {"cell": {"a": 5, "c": 13.978}, "sites": [["Hg", "2a", 0, 0, 0], ["Sn", "4d", 0, 0.5, 0.25], ["Bi", "4e", 0, 0, 0.3779]], "relaxed_in": "r²SCAN+rVV10", "starting_structure": "a calculated one from the Alexandria database"}, "values": {"binding_energy_from_the_fermi_level_eV": 156.9, "binding_energy_shift_eV": -0.1, "initial_state_part_eV": 0.17, "screening_part_eV": -0.27, "counted_from": "the Fermi level", "reference_counted_from": "the Fermi level"}, "ground_state": {"method": "r²SCAN+rVV10", "program": "our DFT code", "energy_above_hull_meV_per_atom": 166, "magnetic_order": "none"}, "notes_on_the_results": {"notes": ["In the supercell of the reference, bismuth, the hole raises the Fermi level by 0.3 eV, so these energies may all be too low by up to that much."]}, "run_times": {"this_property": ["VASP, r²SCAN ground state with its core levels, 2 runs: 60 s (2 atoms, 15×15×15 k-mesh) and 62 s (5 atoms, 512 k-points) on 16 vCPUs.", "VASP, r²SCAN ΔSCF core-level binding energy from a ground state and a core-hole run, 2 runs (3×3×3 k-mesh): 3.5 min (32 atoms) and 7.8 min (45 atoms) on 16 vCPUs (AMD EPYC).", "Together these used 3.6 vCPU-hours.", "Its runs, timed or not, include those on its reference."]}}